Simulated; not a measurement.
{"reaction": "Mg(iPr-amd)2 + HF → MgF(iPr-amd) + HiPr-amd", "what": "Exchange of iPr-amd in bis(N,N'-diisopropylacetamidinato)magnesium with HF, in the gas", "ligands": {"iPr-amd": "N,N'-diisopropylacetamidinato"}, "about": "Each species is calculated as one uncharged molecule in vacuum, in its lowest form found, whatever its form in a real solid, liquid or vapour. Molecules are chosen to fill series, and some have never been made.", "series": ["Exchange of iPr-amd in M(iPr-amd)2 with HF, in the gas", "Exchange of X in MgX2 with HF, in the gas", "Exchange of iPr-amd in Mg(iPr-amd)2 with a co-reactant, in the gas"], "method": {"program": "The DFT code, in Gaussian basis sets, with all electrons and scalar relativity (X2C).", "structures": "Shapes, conformers and spins were searched with the learned potential OrbMol-v2. The lowest few of each spin were then relaxed in PBE0-D3(BJ), which also gave the harmonic vibrations. That used x2c-TZVPPall on C and H, and the energies' basis on other atoms.", "energies": "Single points on those structures, each with a search for lower electronic states, in x2c-TZVPPall (quadruple zeta from K on) with added diffuse functions, and with no counterpoise correction. Open shells are unrestricted, and so is a singlet where that lowers it. Each species has the spin that is lowest in ωB97M-V, which is the main method. ωB97M(2) is a double hybrid.", "thermal_terms": "An ideal gas at 1 bar, of rigid rotors with PBE0-D3(BJ)'s unscaled harmonic vibrations. The entropy of modes under about 100 cm⁻¹ is damped by Grimme's formula. Only one conformer counts, so entropies and free energies of floppy molecules are rough. All the methods share these terms, and the spin–orbit shift.", "charges_and_bond_orders": "Intrinsic charges and spin populations come from the DFT code's own form of intrinsic atomic orbitals, and bond orders are Wiberg–Mayer indices in similar orbitals.", "spin_orbit_coupling": "Only degenerate radicals' first-order lowering is counted, from their PBE0 orbitals, or for a free atom from the DFT code's built-in PBE atom."}, "check_against_measurements": "This reaction counts as unchecked, as the check had too few cases like it. On 30 measured exchange enthalpies (nearly all the mean, per ligand, of replacing all of a centre's halides, methyls or hydrides with HF or water), ωB97M-V is off by a mean of 5 kJ/mol (11%), and passes the marks that were set beforehand.", "check_of_the_search": "Of 139 random reactions that were searched again, with 2.5 times the effort and other random starts, 0 of 263 species and 2 of 32 saddles came out over 4 kJ/mol lower. The largest fall in a barrier was 41 kJ/mol (13%). The reaction enthalpies moved by a mean of 0.1 kJ/mol (0.04%). That leaves out 1 whose repeat hadn't ended.", "products_less_reactants": {"enthalpy_at_298_K_kJ_per_mol": {"ωB97M-V": -9.7, "PBE0-D3(BJ)": -5.2, "r²SCAN-D4": -9.6, "ωB97M(2)": -6.9}, "agreement": "The 4 values agree on its sign. They span 4 kJ/mol, or 46% of ωB97M-V's.", "its_parts_kJ_per_mol": {"ωB97M-V electronic energy": -14.9, "spin–orbit shift": 0.0, "PBE0-D3(BJ) zero-point energy": 10.1, "heating to 298 K": -4.9}, "PBE0-D3(BJ)_entropy_at_298_K_J_per_mol_K": 58, "ωB97M-V_Gibbs_energy_at_1_bar_kJ_per_mol": {"298 K": -27, "500 K": -41, "700 K": -54}, "D3(BJ)_dispersion's_part_of_PBE0's_value_kJ_per_mol": 18.9}, "barrier": {"path": "One step, in the reactant's spin, in which one molecule of the co-reactant binds to the centre, and passes a hydrogen to the leaving ligand's donor atom. No other mechanism was searched, and one may be faster. Any complex of the two reactants isn't calculated here. Where a Lewis acid meets a base such as NH3 or H2O, the barrier from their complex can be higher by 100 kJ/mol or more.", "no_result": "In 32 tries the learned potential OrbMol-v2 found no saddle point that joins these reactants and products. That doesn't show that there is none."}, "species": [{"species": "Mg(iPr-amd)2", "name": "bis(N,N'-diisopropylacetamidinato)magnesium", "formula": "C16H34MgN4", "spin": "singlet", "starts_relaxed": {"by the learned potential": 48, "by DFT, until clearly higher": 2}, "in_PBE0-D3(BJ)": {"bonds_to_the_centre": [{"ligand": "iPr-amd", "count": 2, "binds": "by 2 of its 2 possible donor atoms", "distances_Å": {"Mg–N": [2.048, 2.05]}, "sum_of_those_bonds'_orders": 0.38, "ligand's_intrinsic_charge_e": -0.78}], "angles_degrees": {"N–Mg–N": [66, 134, 135]}, "centre's_charge_e": {"intrinsic": 1.56, "Bader": 1.72}, "dipole_moment_D": 0.05, "highest_filled_level_eV": -5.4, "orbital_gap_eV": 5.13, "zero_point_energy_kJ_per_mol": 1282.3, "entropy_at_298_K_J_per_mol_K": 746, "strongest_harmonic_infrared_bands_[cm⁻¹,km/mol]": [[1461, 210], [1526, 156], [1569, 1465], [3038, 198], [3117, 337]], "atoms_Å": "Mg 0.000 0.000 0.000; C -3.233 1.762 0.046; C -2.165 2.402 -0.827; C -2.548 2.307 -2.300; N -0.911 1.748 -0.561; C 0.278 2.284 -0.804; C 0.472 3.684 -1.314; N 1.302 1.475 -0.568; C 2.677 1.880 -0.699; C 3.493 0.695 -1.191; C 3.226 2.396 0.628; H -3.324 0.699 -0.193; H -4.207 2.231 -0.111; H -2.970 1.849 1.101; H -2.117 3.466 -0.554; H -3.511 2.786 -2.493; H -1.797 2.781 -2.934; H -2.620 1.257 -2.596; H 0.871 3.656 -2.330; H -0.459 4.244 -1.331; H 1.192 4.221 -0.698; H 2.775 2.682 -1.442; H 4.548 0.957 -1.299; H 3.419 -0.131 -0.479; H 3.120 0.344 -2.154; H 3.161 1.611 1.385; H 4.272 2.700 0.536; H 2.650 3.251 0.987; C 0.173 -2.337 -2.841; C -0.477 -2.898 -1.586; C -1.962 -3.153 -1.819; N -0.260 -1.968 -0.509; C -0.307 -2.290 0.777; C -0.510 -3.691 1.278; N -0.167 -1.262 1.604; C -0.118 -1.400 3.035; C 1.321 -1.544 3.524; C -0.779 -0.186 3.670; H 0.045 -3.011 -3.689; H -0.280 -1.375 -3.099; H 1.240 -2.174 -2.682; H 0.006 -3.862 -1.373; H -2.434 -3.575 -0.930; H -2.467 -2.211 -2.050; H -2.123 -3.842 -2.652; H 0.251 -3.950 2.014; H -1.480 -3.771 1.773; H -0.478 -4.420 0.473; H -0.677 -2.288 3.359; H 1.365 -1.643 4.612; H 1.899 -0.662 3.236; H 1.803 -2.416 3.080; H -0.254 0.725 3.369; H -1.816 -0.099 3.344; H -0.759 -0.246 4.760"}}, {"species": "HF", "name": "hydrogen fluoride", "formula": "HF", "smiles": "F", "spin": "singlet"}, {"species": "MgF(iPr-amd)", "name": "(N,N'-diisopropylacetamidinato)fluoromagnesium", "formula": "C8H17FMgN2", "spin": "singlet", "starts_relaxed": {"by the learned potential": 32, "by DFT, until clearly higher": 2}, "in_PBE0-D3(BJ)": {"bonds_to_the_centre": [{"ligand": "F", "count": 1, "distances_Å": {"Mg–F": 1.767}, "bond_order": 0.22, "relaxed_force_constant_N_per_m": 307, "ligand's_intrinsic_charge_e": -0.9}, {"ligand": "iPr-amd", "count": 1, "binds": "by 2 of its 2 possible donor atoms", "distances_Å": {"Mg–N": [2.021, 2.022]}, "sum_of_those_bonds'_orders": 0.42, "ligand's_intrinsic_charge_e": -0.76}], "angles_degrees": {"F–Mg–N": [146], "N–Mg–N": [67]}, "centre's_charge_e": {"intrinsic": 1.66, "Bader": 1.74}, "dipole_moment_D": 5.33, "highest_filled_level_eV": -6.1, "orbital_gap_eV": 5.61, "zero_point_energy_kJ_per_mol": 647.8, "entropy_at_298_K_J_per_mol_K": 511, "strongest_harmonic_infrared_bands_[cm⁻¹,km/mol]": [[736, 128], [1459, 135], [1559, 805], [3042, 86], [3121, 134]], "atoms_Å": "Mg 0.000 0.000 0.000; F -0.916 1.510 0.020; C 3.724 -0.831 -1.621; C 2.313 -1.202 -2.062; C 1.838 -0.282 -3.173; N 1.374 -1.125 -0.969; C 1.246 -2.055 -0.029; C 2.019 -3.340 -0.023; N 0.375 -1.756 0.928; C 0.043 -2.658 2.005; C -0.266 -1.847 3.252; C -1.138 -3.548 1.635; H 4.081 -1.496 -0.832; H 4.425 -0.886 -2.456; H 3.736 0.189 -1.230; H 2.337 -2.221 -2.471; H 0.840 -0.564 -3.512; H 1.797 0.751 -2.819; H 2.515 -0.319 -4.028; H 2.730 -3.338 0.805; H 1.352 -4.188 0.124; H 2.573 -3.486 -0.946; H 0.900 -3.304 2.234; H -1.113 -1.180 3.069; H -0.524 -2.497 4.090; H 0.590 -1.235 3.540; H -1.382 -4.238 2.446; H -2.018 -2.934 1.431; H -0.927 -4.135 0.739"}}, {"species": "HiPr-amd", "name": "N,N'-diisopropylacetamidine", "formula": "C8H18N2", "smiles": "CC(=NC(C)C)NC(C)C", "spin": "singlet"}], "run_times": ["search over shapes, conformers and spins, with the learned potential OrbMol-v2, 4 runs (2 to 55 atoms): 10 to 646 s each on 4 vCPUs (AMD EPYC).", "PBE0-D3(BJ) relaxations and vibrations, in the DFT code (55 atoms): 643 s on 32 vCPUs (AMD EPYC).", "single points in four functionals, with PBE0's charges and bond orders, in the DFT code (55 atoms): 287 s on 32 vCPUs (AMD EPYC).", "PBE0-D3(BJ) relaxations and vibrations, in the DFT code (2 atoms): 4 s on 4 vCPUs (AMD EPYC).", "single points in four functionals, with PBE0's charges and bond orders, in the DFT code (2 atoms): 9 s on 4 vCPUs (AMD EPYC).", "PBE0-D3(BJ) relaxations and vibrations, in the DFT code, 2 runs (28 to 29 atoms): 95 to 261 s each on 16 vCPUs (AMD EPYC).", "single points in four functionals, with PBE0's charges and bond orders, in the DFT code, 2 runs (28 to 29 atoms): 60 to 138 s each on 16 vCPUs (AMD EPYC).", "search for the saddle point, with the learned potential OrbMol-v2 (57 atoms): 4,888 s on 4 vCPUs (AMD EPYC)."]}